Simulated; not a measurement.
{"formula": "SrMgSn", "space_group": "P-62m", "property": "optical response and colour of a metal", "method": {"name": "r²SCAN", "program": "dft", "known_error": "In our tests on 21 metals, its reflectance near 633 nm missed the measured one by 4 percentage points in the median, but by 19 to 28 in copper, TiN and AuAl₂, and in an earlier test by 38 in VN."}, "notes": ["The spectrum is that of independent particles, without local fields or spin–orbit coupling. The free electrons' damping isn't calculated, but taken as 0.1 eV. The transitions between bands are smeared by 0.1 eV, and their lifetimes, which would smooth peaks and dips, are left out.", "A reflectance is a flat surface's at normal incidence, and the colour is that of its mirror reflection in daylight. They and ε are means over polarisations. The film is free-standing and has that mean ε, and the sunlight is AM1.5G. The sphere is far smaller than the wavelength, and a value for a range is a mean over photon energy. The dip is the lowest clear local minimum from 390 to 750 nm, and its place is only rough."], "caution": "Some of these results are doubtful; see the notes after them.", "values": {"unscreened_plasma_energy_of_free_electrons_eV": null, "polarisation_of_plasmon_and_onset": "none, as they are those of the mean ε", "lowest_plasmon_eV": null, "interband_onset_eV": null, "reflectance_percent": {"450 nm": 56, "550 nm": 58, "633 nm": 61, "650 nm": 61}, "permittivity_at_633_nm": {"ε1": 0.94, "ε2": 33}, "dip_in_reflectance": {"wavelength_nm": 410, "reflectance_percent": 53}, "interband_ε2": {"0.5 eV": 1.8, "0.75 eV": 1.4, "1 eV": 1.9, "1.25 eV": 4.3, "1.5 eV": 28, "2 eV": 31, "3 eV": 14, "5 eV": 4.0}, "colour_CIELAB": {"L*": 81, "a*": 3, "b*": 2, "C*": 3}, "sunlight_absorbed_by_an_opaque_piece_percent": 46, "daylight_through_a_10_nm_film_percent": 18, "width_of_hyperbolic_range_eV": 0.0, "absorption_of_a_small_sphere_in_water_um2_per_um3": {"400 to 700 nm": 13, "700 to 1350 nm": 1.2}, "mean_interband_ε2_from_800_to_2500_nm": 6.1}, "structure": {"cell": {"a": 7.909, "c": 4.93}, "sites": [["Sr", "3f", 0.4276, 0, 0], ["Mg", "3g", 0.7515, 0, 0.5], ["Sn", "1a", 0, 0, 0], ["Sn", "2d", "1/3", "2/3", 0.5]], "relaxed_in": "r²SCAN", "starting_structure": "a calculated one from the Alexandria database"}, "ground_state": {"method": "r²SCAN", "program": "dft", "energy_above_hull_meV_per_atom": 27, "magnetic_order": "none"}, "notes_on_the_results": {"notes": ["In this method it is a semimetal, whose few free carriers depend on how the Fermi level is smeared. Their plasma energy comes out about 0.3 eV (0.2 across c and 0.5 along c), which is too rough to count as a value, and the plasmon gets none either.", "Up to 8 eV, the mean ε₂ of the transitions between bands has a local peak of 44 at 1.7 eV. It is already over 1 at 0.3 eV, the lowest energy that is looked at, so no onset is given.", "At 633 nm, by axis, ε is 2.7 + 30i across c and −2.5 + 40i along c. Depending on the polarisation, it reflects 59% across c and 65% along c, a contrast of 6 points.", "The absorption of a small sphere of it in water has no strong, clear peak between 0.5 and 5 eV, but rises to 126 μm² per μm³ by 5 eV. The sphere's plasmon needs ε₁ near −3.5 and a small ε₂.", "From 1.93 eV to 2.48 eV, ε₁ is negative for one polarisation and positive for another, and that is the widest of several such stretches. But to count as hyperbolic it has to be larger in size than ε₂ in both, and no such range is 0.05 eV wide. Within that stretch it comes nearest at 1.97 eV, where ε is 2.5 + 30i across c and −3.2 + 39i along c.", "The remaining notes are on the crystal's structure and ground state.", "The crystal lies 27 meV per atom above another structure of this formula, a measured one (COD 1523525) in space group Pnma.", "The ground state's bands, in r²SCAN, touch or overlap only slightly, and that functional can close a real gap."]}, "run_times": {"this_property": ["r²SCAN single point with independent-particle optics (9 atoms, 175 k-points, 139 bands, k·p interpolation between the k-points): 62 s on 4 vCPUs (AMD EPYC)."]}}